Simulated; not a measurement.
{"material": "amorphous SiO₂/largely crystalline HfO₂ with an oxide layer of 75% W and 25% Ce", "family": "dipole layers between amorphous silica and largely crystalline hafnia", "design": {"dopant": "W", "codopant": "Ce", "share": 25}, "added_cations_1e14_per_cm2": {"Ce": 1.81, "W": 5.44}, "method": "Learned potentials made this structure. NEP89 quenched the two films, and PET-MAD relaxed them, and then, with every mass set to 25 u, melted the middle of the stack at 5000 K, held it at 3200 K for 4.5 ps, cooled it to 1400 K in 9 ps and then to 100 K, and relaxed it. r²SCAN at 500 eV (PAW, Γ point, dipole correction) then relaxed it for up to 12 steps, towards 0.12 eV/Å. Atoms tagged 0 stayed where the potentials put them, and those tagged 2 moved as one body. The undoped stacks' and crystalline oxides' values were calculated beforehand in the DFT code, with the same PAW files. A threshold shift is the vacuum step of a blank, which is the same stack with a layer of HfO₂, less this stack's.", "check_against_measurements": "This method missed its check: for six elements, differences between mean shifts were 0.32 V off, where 0.25 was allowed and predicting no change gives 0.44. That supports a large change's direction, and not its size. The other quantities are unchecked. No measured shift was compared for Ce. No measured shift was compared for W.", "limits": "There is no silicon channel, gate metal or fixed charge, and the layer was put at the interface by hand. The potentials have no explicit long-range electrostatics. PET-MAD's energies favour large dipoles more than r²SCAN's do, so it probably exaggerates differences between layers. The slab's free faces can set its gap. The melt's height is fixed by an assumed volume for each oxide, which the added thickness mostly repeats.", "note": "This is one small glass. Its step scatters from glass to glass by 0.6 to 1.2 V, depending on the layer, so only the mean of many is a prediction. A state's shares are as the DFT code divides it among the atoms, and another division would give other shares.", "zero_of_the_shifts": "The blank only adds HfO₂ to HfO₂, which should shift nothing, yet its vacuum step lies 0.26 ± 0.05 V from that of the stack with no layer, for an unknown cause. So the zero of these shifts is unsure by about that much, and those from the blank were mostly more negative than the measured ones.", "threshold_shift_of_all_cells_V": {"mean": -0.38, "standard_error": 0.066, "cells": 123, "mean_from_the_stack_with_no_layer": -0.108}, "r2SCAN": {"vacuum_step_hafnia_less_silica_eV": -0.823, "slab_gap_eV": 1.259, "highest_filled_state_shares": {"O": 0.95, "Si": 0.0, "Hf": 0.04, "W": 0.0, "Ce": 0.0}, "lowest_empty_state_shares": {"O": 0.03, "Si": 0.0, "Hf": 0.0, "W": 0.0, "Ce": 0.97}, "threshold_shift_V": -0.765, "largest_force_left_eV_per_angstrom": 0.627, "dopants": {"Ce": {"effective_coordination_number": 5.91, "oxygen_bond_angstrom": 2.274, "share_of_its_oxygens_on_Si": 0.07, "share_of_its_oxygens_on_Hf": 0.5}, "W": {"effective_coordination_number": 4.5, "oxygen_bond_angstrom": 1.825, "share_of_its_oxygens_on_Si": 0.22, "share_of_its_oxygens_on_Hf": 0.37}}, "Si_O_Si_bridges": 44, "oxygens_on_one_Si": 8, "O_O_bonds": 0}, "structure_from_the_learned_potentials": {"cell_angstrom": [10.5, 10.5, 30.0], "elements": "O Si O O Si O O O O O O O Si Si O O Si Si O O Si O O O O O O Si Si O Si Si O Si Si Si O Si O O O Si Si O O O O O Si Si O O Si Si O O O O O O Si O O O O Si O O O O Si O O O O Hf O O Hf O O O O O O O Hf O O O O O O Hf O O O O Hf O O O Hf Hf O O Hf Hf O O O O O O O O Hf O Hf O Hf Hf O Hf O Hf O Hf O Hf Hf O Hf O O Hf O Hf Hf O O Hf O Hf O O O W O O Ce O O O O O O W O O O O O W O Ce W W O W O O O O", "tags": "111010100010011100000100100111111011000101011111000100100001010010110010122222112211112221212122112212111122211111121222122221212111212122211211111111111111111111111111111111", "positions_angstrom": [[4.389, 4.668, 10.294], [1.825, 6.796, 10.735], [10.271, 4.06, 9.594], [10.174, 3.996, 5.041], [5.561, 1.566, 11.532], [6.128, 1.006, 5.519], [5.491, 1.56, 9.901], [4.032, 7.667, 8.142], [0.287, 7.834, 7.357], [8.171, 8.088, 7.706], [5.045, 0.128, 12.142], [9.475, 1.37, 5.432], [5.433, 10.312, 6.413], [3.136, 4.472, 9.301], [9.628, 8.608, 9.771], [9.342, 0.512, 11.898], [9.619, 8.668, 8.106], [2.504, 10.096, 6.674], [2.319, 4.42, 5.419], [2.261, 8.677, 5.872], [0.765, 8.012, 5.812], [7.173, 9.722, 10.964], [1.303, 0.606, 6.302], [10.314, 9.224, 5.201], [9.753, 8.689, 12.573], [5.412, 8.695, 6.095], [7.575, 3.194, 5.343], [4.982, 4.44, 11.782], [5.609, 9.33, 11.292], [6.697, 6.929, 9.674], [9.59, 7.809, 11.221], [8.006, 0.629, 11.019], [2.167, 5.722, 9.596], [4.936, 7.294, 6.838], [6.773, 6.701, 11.263], [0.827, 3.031, 10.237], [6.409, 2.52, 7.645], [6.594, 1.3, 8.706], [6.242, 6.45, 7.285], [2.323, 3.142, 9.684], [8.523, 5.543, 8.265], [9.707, 8.724, 14.199], [10.264, 0.127, 6.086], [8.031, 1.143, 9.46], [0.855, 3.199, 11.895], [2.543, 6.57, 12.151], [0.268, 6.73, 11.061], [5.752, 7.822, 11.908], [9.132, 2.937, 5.749], [0.816, 5.0, 5.673], [6.099, 10.469, 7.896], [2.292, 8.22, 10.179], [6.217, 2.586, 6.02], [9.75, 4.507, 8.138], [1.884, 0.347, 12.449], [9.269, 3.171, 7.353], [0.504, 5.069, 7.271], [4.152, 6.164, 5.961], [0.719, 6.55, 5.109], [4.637, 9.303, 10.012], [3.755, 4.588, 6.192], [4.854, 2.862, 12.129], [2.544, 9.824, 8.267], [3.454, 4.271, 7.756], [4.294, 5.078, 13.076], [7.463, 6.754, 8.278], [3.86, 7.889, 14.164], [7.139, 1.692, 11.886], [3.888, 0.28, 6.272], [4.923, 3.544, 5.693], [3.396, 8.766, 9.147], [9.679, 10.195, 7.548], [9.344, 0.714, 21.19], [2.879, 2.427, 22.939], [0.154, 2.419, 23.134], [4.284, 7.669, 23.429], [2.912, 0.67, 24.89], [8.163, 0.671, 24.891], [8.232, 9.227, 17.11], [8.96, 9.353, 19.281], [0.147, 5.916, 23.138], [8.157, 4.17, 24.905], [9.279, 4.102, 21.26], [9.427, 0.634, 17.488], [1.592, 0.112, 16.905], [3.52, 10.221, 19.007], [9.53, 4.166, 23.43], [2.907, 4.168, 24.9], [0.473, 0.664, 24.949], [6.707, 5.569, 19.129], [2.871, 5.913, 22.942], [1.594, 4.228, 20.822], [8.121, 5.914, 22.944], [7.69, 9.311, 20.875], [8.13, 2.43, 22.944], [0.154, 9.414, 23.13], [4.06, 0.597, 21.327], [1.436, 7.735, 21.13], [1.621, 2.418, 24.522], [8.16, 7.667, 24.895], [5.059, 3.776, 17.435], [5.719, 7.674, 24.959], [0.05, 0.608, 19.521], [5.273, 0.721, 19.71], [9.899, 7.929, 17.333], [6.656, 2.299, 19.073], [4.283, 4.17, 23.429], [6.872, 2.422, 24.526], [5.4, 9.418, 23.138], [0.326, 1.66, 14.013], [9.131, 2.433, 19.153], [2.23, 4.036, 17.519], [9.247, 7.7, 21.303], [4.03, 4.185, 21.31], [3.306, 2.409, 15.441], [0.469, 7.667, 24.954], [2.755, 6.043, 20.782], [5.723, 0.67, 24.952], [9.535, 7.665, 23.426], [5.716, 4.17, 24.958], [2.629, 9.395, 20.847], [4.289, 0.672, 23.426], [2.908, 7.667, 24.897], [6.867, 5.919, 24.53], [5.404, 2.422, 23.136], [7.972, 2.436, 20.892], [5.397, 5.922, 23.143], [10.472, 7.681, 19.662], [2.878, 9.417, 22.941], [7.945, 5.758, 20.788], [5.7, 7.368, 19.054], [6.784, 0.725, 21.1], [1.62, 9.414, 24.522], [6.786, 7.468, 20.864], [8.13, 9.417, 22.942], [2.584, 2.416, 20.813], [0.466, 4.166, 24.956], [9.54, 0.666, 23.424], [6.87, 9.419, 24.524], [4.195, 5.825, 19.361], [1.19, 2.243, 19.228], [1.616, 5.914, 24.526], [1.879, 7.781, 16.782], [5.273, 4.14, 19.609], [9.634, 7.142, 14.757], [3.772, 5.386, 15.493], [1.496, 0.604, 21.046], [2.886, 9.26, 17.484], [4.072, 7.991, 18.002], [0.422, 1.483, 10.243], [2.06, 0.416, 14.916], [8.532, 9.382, 15.088], [4.065, 2.409, 19.452], [1.535, 6.287, 14.651], [3.977, 7.773, 21.19], [0.06, 5.339, 16.794], [3.791, 9.827, 16.078], [3.181, 6.36, 13.89], [6.932, 7.888, 17.543], [6.419, 5.188, 11.711], [6.062, 9.394, 19.547], [0.672, 9.239, 14.67], [6.718, 4.026, 21.079], [0.362, 6.898, 16.119], [9.34, 5.981, 19.34], [0.301, 4.311, 19.081], [0.467, 1.359, 12.244], [7.98, 1.796, 17.671], [8.309, 6.922, 11.605], [3.591, 3.854, 16.457], [6.886, 0.378, 17.271], [1.189, 9.335, 19.153], [8.001, 2.954, 16.432], [1.385, 6.218, 19.19]]}, "structure_after_r2SCAN": {"cell_angstrom": [10.5, 10.5, 30.0], "elements": "O Si O O Si O O O O O O O Si Si O O Si Si O O Si O O O O O O Si Si O Si Si O Si Si Si O Si O O O Si Si O O O O O Si Si O O Si Si O O O O O O Si O O O O Si O O O O Si O O O O Hf O O Hf O O O O O O O Hf O O O O O O Hf O O O O Hf O O O Hf Hf O O Hf Hf O O O O O O O O Hf O Hf O Hf Hf O Hf O Hf O Hf O Hf Hf O Hf O O Hf O Hf Hf O O Hf O Hf O O O W O O Ce O O O O O O W O O O O O W O Ce W W O W O O O O", "tags": "111010100010011100000100100111111011000101011111000100100001010010110010122222112211112221212122112212111122211111121222122221212111212122211211111111111111111111111111111111", "positions_angstrom": [[4.566, 4.409, 10.201], [1.937, 6.835, 10.827], [10.286, 4.09, 9.6], [10.174, 3.996, 5.041], [5.658, 1.483, 11.565], [6.128, 1.006, 5.519], [5.528, 1.526, 9.933], [4.032, 7.667, 8.142], [0.287, 7.834, 7.357], [8.171, 8.088, 7.706], [5.155, 0.045, 12.156], [9.475, 1.37, 5.432], [5.433, 10.312, 6.413], [3.216, 4.391, 9.327], [9.673, 8.506, 9.763], [9.398, 0.34, 11.815], [9.619, 8.668, 8.106], [2.504, 10.096, 6.674], [2.319, 4.42, 5.419], [2.261, 8.677, 5.872], [0.765, 8.012, 5.812], [7.202, 9.652, 10.839], [1.303, 0.606, 6.302], [10.314, 9.224, 5.201], [9.684, 8.556, 12.567], [5.412, 8.695, 6.095], [7.575, 3.194, 5.343], [5.039, 4.311, 11.738], [5.665, 9.259, 11.274], [6.68, 6.883, 9.671], [9.647, 7.688, 11.202], [8.068, 0.536, 10.938], [2.384, 5.681, 9.809], [4.936, 7.294, 6.838], [6.818, 6.619, 11.254], [0.822, 3.05, 10.27], [6.409, 2.52, 7.645], [6.594, 1.3, 8.706], [6.242, 6.45, 7.285], [2.31, 3.116, 9.687], [8.523, 5.543, 8.265], [9.543, 8.478, 14.176], [10.264, 0.127, 6.086], [8.055, 1.121, 9.406], [0.86, 3.2, 11.93], [2.733, 6.918, 12.212], [0.385, 6.671, 11.158], [5.861, 7.775, 11.924], [9.132, 2.937, 5.749], [0.816, 5.0, 5.673], [6.099, 10.469, 7.896], [2.21, 8.217, 10.088], [6.217, 2.586, 6.02], [9.75, 4.507, 8.138], [1.742, 0.421, 12.755], [9.269, 3.171, 7.353], [0.504, 5.069, 7.271], [4.152, 6.164, 5.961], [0.719, 6.55, 5.109], [4.612, 9.229, 10.059], [3.755, 4.588, 6.192], [4.986, 2.77, 12.218], [2.544, 9.824, 8.267], [3.454, 4.271, 7.756], [4.115, 4.964, 12.857], [7.463, 6.754, 8.278], [4.269, 7.574, 14.38], [7.248, 1.594, 11.858], [3.888, 0.28, 6.272], [4.923, 3.544, 5.693], [3.38, 8.757, 9.144], [9.679, 10.195, 7.548], [9.587, 0.449, 21.071], [3.141, 2.125, 22.799], [0.415, 2.117, 22.994], [4.545, 7.366, 23.289], [3.173, 0.368, 24.75], [8.425, 0.369, 24.75], [8.143, 8.909, 17.035], [9.142, 9.202, 19.104], [0.409, 5.613, 22.998], [8.419, 3.868, 24.765], [9.536, 3.772, 21.049], [9.279, 0.378, 16.826], [1.379, 0.07, 17.325], [3.665, 10.032, 18.865], [9.792, 3.864, 23.289], [3.169, 3.865, 24.76], [0.734, 0.362, 24.809], [6.817, 5.33, 19.058], [3.133, 5.611, 22.802], [1.817, 3.926, 20.757], [8.382, 5.611, 22.804], [7.893, 9.045, 20.75], [8.392, 2.127, 22.804], [0.416, 9.112, 22.99], [4.306, 0.308, 21.175], [1.677, 7.429, 21.047], [1.883, 2.116, 24.381], [8.422, 7.364, 24.754], [5.145, 3.485, 17.3], [5.981, 7.371, 24.819], [0.342, 0.292, 19.388], [5.507, 0.444, 19.471], [9.784, 7.606, 17.218], [6.85, 2.145, 18.986], [4.545, 3.868, 23.289], [7.134, 2.119, 24.386], [5.662, 9.116, 22.997], [-0.09, 1.761, 14.006], [9.319, 1.98, 18.877], [2.341, 3.84, 17.568], [9.485, 7.467, 21.163], [4.272, 3.867, 21.182], [3.153, 2.166, 15.476], [0.731, 7.365, 24.814], [2.913, 5.709, 20.666], [5.985, 0.368, 24.812], [9.797, 7.362, 23.286], [5.978, 3.868, 24.818], [2.915, 9.079, 20.742], [4.551, 0.369, 23.285], [3.17, 7.364, 24.756], [7.129, 5.617, 24.389], [5.666, 2.12, 22.996], [8.203, 2.123, 20.731], [5.658, 5.619, 23.003], [10.666, 7.356, 19.558], [3.14, 9.115, 22.801], [8.097, 5.467, 20.668], [5.706, 7.079, 19.102], [7.011, 0.454, 20.905], [1.882, 9.112, 24.381], [7.02, 7.176, 20.798], [8.392, 9.115, 22.802], [2.823, 2.104, 20.702], [0.728, 3.863, 24.815], [9.802, 0.364, 23.284], [7.132, 9.116, 24.383], [4.297, 5.488, 19.2], [1.362, 1.988, 19.215], [1.878, 5.612, 24.385], [1.768, 7.577, 16.836], [5.475, 3.836, 19.491], [9.65, 6.865, 14.614], [3.747, 5.069, 15.367], [1.719, 0.25, 20.908], [2.849, 9.006, 17.478], [4.104, 7.801, 17.881], [0.372, 1.516, 10.293], [1.423, 0.508, 15.288], [8.254, 8.958, 15.014], [4.248, 2.116, 19.31], [1.65, 6.337, 14.598], [4.261, 7.453, 20.972], [0.167, 5.072, 16.647], [3.287, 9.693, 15.901], [3.312, 6.285, 13.876], [6.859, 7.601, 17.51], [6.427, 5.136, 11.748], [6.135, 9.05, 19.595], [0.389, 9.139, 14.818], [6.955, 3.738, 20.981], [0.346, 6.666, 16.015], [9.484, 5.698, 19.221], [0.426, 3.997, 19.056], [0.365, 1.39, 12.303], [8.04, 1.515, 17.464], [8.384, 6.745, 11.497], [3.621, 3.609, 16.425], [6.772, 0.092, 17.522], [1.453, 8.931, 19.076], [7.872, 2.699, 16.26], [1.519, 5.898, 19.134]]}, "run_times": ["melt and quench of 2 cells with the learned potential PET-MAD, 64 runs (174 atoms): 2,205 to 5,605 s each on 4 vCPUs (AMD EPYC, Intel Xeon).", "r²SCAN relaxation, 128 runs (174 atoms): 479 to 16,549 s each on 16 vCPUs (AMD EPYC, Intel Xeon).", "HSE06 single point, 4 runs (174 atoms): 662 to 1,140 s each on 16 vCPUs (AMD EPYC, Intel Xeon)."]}